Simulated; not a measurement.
{"formula": "TiMoPt2", "space_group": "P4/mmm", "property": "plasma frequency and Fermi velocity", "method": {"name": "r²SCAN", "program": "The DFT code and BoltzTraP2 26.3.1", "known_error": "In our tests on 28 metals, its plasma frequencies missed the measured ones by 13% in the median and were mostly too high, most of all in the magnets Fe and FeSn, at 1.7 and 2.6 times the measured."}, "notes": ["BoltzTraP2 interpolated the bands from 294 irreducible k-points. The sums over the Fermi surface are at 300 K, without spin–orbit coupling. The plasma frequency is Drude's, unscreened. All electrons are taken to have one mean free path λ, which isn't calculated. Correlations that make electrons heavier are left out."], "structure": {"cell": {"a": 3.877, "c": 4.024}, "sites": [["Ti", "1a", 0, 0, 0], ["Mo", "1c", 0.5, 0.5, 0], ["Pt", "2e", 0, 0.5, 0.5]], "relaxed_in": "r²SCAN", "starting_structure": "a calculated one from the Alexandria database"}, "values": {"plasma_frequency_eV": 5.58, "rms_fermi_velocity_1e5_m_per_s": 6.0, "resistivity_times_mean_free_path_1e-16_ohm_m2": 9.89, "lowest_plasma_frequency_eV": 5.26, "highest_plasma_frequency_eV": 6.19, "resistivity_times_mean_free_path_along_best_axis_1e-16_ohm_m2": 8.83, "resistivity_times_mean_free_path_along_worst_axis_1e-16_ohm_m2": 10.5}, "ground_state": {"method": "r²SCAN", "program": "dft", "energy_above_hull_meV_per_atom": 88, "magnetic_order": "none"}, "notes_on_the_results": {"notes": ["The plasma frequency is 5.26 eV in the ab plane and 6.19 along c, with a root mean square of 5.58. On their own k-mesh, these sums have 0.50 states per eV and atom at the Fermi level.", "The resistivity times λ is 10.5 × 10⁻¹⁶ Ω m² in the ab plane and 8.83 along c, with a harmonic mean of 9.89."]}, "run_times": {"this_property": ["r²SCAN single point with band energies, 3 runs (4 atoms, 686 k-points): from 9 s (bands at 128 k-points) to 12 s (bands at 294 k-points) on 4 vCPUs (AMD EPYC), summing to 32 s.", "BoltzTraP2, band interpolation and Boltzmann transport, 2 runs (4 atoms, 6 bands): 9 s (128 irreducible k-points) and 11 s (294 irreducible k-points) on 4 vCPUs (Intel Xeon).", "Together these used 3.5 vCPU-minutes."]}}